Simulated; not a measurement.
{"formula": "SmNbO4", "space_group": "C2/c", "property": "band gap under pressure", "method": {"name": "r²SCAN, from cells of slightly less and more volume with the shape and atoms relaxed, at 0 K", "program": "our DFT code", "known_error": "In our tests of r²SCAN on nine mostly stiff crystals without moments, the gap's dE/d ln V was on average 1.0 eV from the measured one and its dE/dP 7 meV per GPa, though a soft crystal's error per GPa can be many times that; none of those tests used our PAW files with 4f in the core."}, "notes": ["With 4f held in the core, the band edges are those of the other electrons, and the real crystal may have a 4f level between them.", "The remaining notes are on the crystal's structure and ground state.", "Sm is calculated as trivalent, with its 4f electrons held in the core, so their moment and levels are left out. Its PAW file is pslibrary's, regenerated with an added f projector that was set by agreement with VASP.", "Sm's empty 4f level may really lie below the conduction band, and narrow the gap.", "The gap in r²SCAN is usually too narrow, unless a real 4f level lies inside it."], "caution": "Some of these results are doubtful; see the notes after them.", "structure": {"cell": {"a": 7.204, "b": 11.203, "c": 5.151, "beta": 131.66}, "sites": [["Sm", "4e", 0, 0.1285, 0.25], ["Nb", "4e", 0, 0.6075, 0.25], ["O", "8f", 0.1553, 0.2916, 0.6604], ["O", "8f", 0.2437, 0.4671, 0.1927]], "relaxed_in": "r²SCAN", "starting_structure": "a calculated one from the Materials Project"}, "values": {"gap_slope_with_pressure_meV_per_GPa": -14.9, "gap_slope_with_log_volume_eV": 2.0, "least_direct_gap_slope_with_log_volume_eV": -0.77, "hydrostatic_bulk_modulus_GPa": 134}, "ground_state": {"method": "r²SCAN", "program": "our DFT code", "energy_above_hull_meV_per_atom": 0, "band_gap_eV": 4.19, "magnetic_order_without_4f_moments": "none"}, "notes_on_the_results": {"notes": ["With 2% less and more volume (steps of 0.02 in ln V), and the shape and atoms relaxed, the pressure changes by +2.90 and −2.47 GPa, which is a bulk modulus of 134 GPa. Each 1% of volume changes a by 0.48%, b by 0.45% and c by 0.37%, and the angles too.", "The r²SCAN gap changes by −37 meV when squeezed and by +43 meV when stretched, so dE/d ln V is 2.00 eV and dE/dP is −14.9 meV per GPa.", "The least direct gap changes by +18 meV when squeezed and by −13 meV when stretched, so its dE/d ln V is −0.77 eV and its dE/dP is 5.8 meV per GPa.", "A slope of under 1 eV in the volume is within the method's error, so even its sign is unsure."]}, "run_times": {"this_property": ["Our DFT code, r²SCAN relaxation in a fixed cell, 9 runs (12 atoms, 245 k-points): from 13 s to 23 s (both of those: 5 steps) on 16 vCPUs (AMD EPYC), summing to 2.8 min.", "Our DFT code, r²SCAN single point with band energies, 3 runs (12 atoms, 60 k-points, bands at 45 k-points): 14 to 17 s each on 4 vCPUs (AMD EPYC), summing to 46 s.", "Together these used 48 vCPU-minutes."]}}